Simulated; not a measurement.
{"formula": "Y5Zr4Co4", "space_group": "I4/m", "property": "electric field gradients and quadrupole couplings", "method": {"name": "r²SCAN", "program": "dft", "known_error": "In our tests on 74 crystals, none a known magnet or with a U, 83 quadrupole couplings lay typically 10% from the measured ones, but small ones can be far off, and in four salts with nearly degenerate d orbitals Fe's Mössbauer splittings were mostly 1.6 to 3 times too large."}, "notes": ["The gradients are for atoms at rest. Vzz is the tensor's principal value of largest size. A coupling is the size of eQVzz/h, for the isotope's tabulated quadrupole moment Q (Stone, IAEA, INDC(NDS)-0833, 2021). A site's number counts its element's sites in the structure's order.", "The gradients are those of the magnetic state, whose order, uneven filling of the orbitals or slight distortion can give a site a gradient or an asymmetry that the structure's symmetry forbids. Where it makes a site's atoms differ, the largest is given. An NQR line leaves out the hyperfine field of that order, which would split it.", "The remaining notes are on the crystal's structure and ground state.", "r²SCAN puts the magnetic metals Cr, Fe and Co too low in energy beside many of their compounds, so one that has been made can seem unstable, most of all where that element is among its competing phases.", "r²SCAN can give a metal moments that are too large, or that the real one lacks, and can choose the wrong order."], "caution": "Some of these results are doubtful; see the notes after them.", "values": {"sites": {"Y1": {"Vzz_1e21_V_per_m2": 9.98, "asymmetry": 0.0}, "Y2": {"Vzz_1e21_V_per_m2": -3.47, "asymmetry": 0.39}, "Zr": {"Vzz_1e21_V_per_m2": 4.37, "asymmetry": 0.4, "isotope": "91Zr", "quadrupole_coupling_size_MHz": 18.6, "highest_NQR_line_MHz": 5.42}, "Co": {"Vzz_1e21_V_per_m2": -3.18, "asymmetry": 0.08, "Vzz_axis": "at right angles to c", "isotope": "59Co", "quadrupole_coupling_size_MHz": 32.3, "highest_NQR_line_MHz": 6.91}}}, "structure": {"cell": {"a": 12.932, "c": 3.481}, "sites": [["Y", "2a", 0, 0, 0], ["Y", "8h", 0.2974, 0.3649, 0], ["Zr", "8h", 0.1311, 0.5648, 0], ["Co", "8h", 0.0417, 0.2209, 0]], "relaxed_in": "r²SCAN", "starting_structure": "a calculated one from the Alexandria database"}, "ground_state": {"method": "r²SCAN", "program": "dft", "energy_above_hull_meV_per_atom": 154, "magnetic_order": "ferromagnetic"}, "notes_on_the_results": {"notes": ["Among the atoms of Co, Vzz lies along 2 different directions.", "By Löwdin's projections, Co's d orbitals hold 7.83 electrons, and dxy + dx²−y² − (dxz + dyz)/2 − dz² is −0.01, with z along the axis of Vzz. These counts move charge from anions to cations, so they compare only between sites with like neighbours, and to about 0.03 electron. A positive imbalance makes Vzz more positive, but uneven p orbitals, which aren't counted, often outweigh it.", "At Y1, Y2 and Zr, a coarser mesh of k-points may change the gradient by up to a quarter, or by 0.04 × 10²¹ V/m² where it is small."]}, "run_times": {"this_property": ["r²SCAN single point with electric field gradients, 2 runs (13 atoms, spin-polarised): 32 s (324 k-points) and 42 s (625 k-points) on 16 vCPUs (AMD EPYC).", "r²SCAN single point (13 atoms, 324 k-points, spin-polarised): 47 s on 16 vCPUs (AMD EPYC).", "Together these used 32 vCPU-minutes."]}}